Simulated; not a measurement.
{"formula": "ScSbSe3", "space_group": "R3m", "property": "self-trapping of a carrier as a small polaron", "of": {"carrier": "hole"}, "method": {"name": "r²SCAN+rVV10 supercell at one k-point, searched from several distortions in PBEsol, with the carrier's self-interaction avoided by taking its energy from an orbital of the distorted, neutral cell and its forces from a run with a twentieth of it", "program": "VASP 6.6.1, with our DFT code for the permittivities", "known_error": "In 34 cases in oxides and halides, of which only three were free holes, it agreed with measurement on whether a carrier traps itself."}, "notes": ["A starting distortion around a single atom was calculated for Se and Sb, and for no other element.", "Only a few of the crystal's bonds and sites were distorted, so a trap elsewhere isn't ruled out.", "The values leave out spin–orbit coupling.", "The remaining notes are on the crystal's structure and ground state.", "Without spin–orbit coupling, a narrow gap in r²SCAN+rVV10 of a compound of Sb, Te, Hg or Tl can be too wide as well as too narrow.", "With spin–orbit coupling a gap in r²SCAN+rVV10 is usually too narrow, so it needn't be nearer the real one than the gap without."], "values": {"trapping_energy_eV": 0.0}, "structure": {"cell": {"a": 3.935, "c": 28.501}, "sites": [["Sc", "3a", 0, 0, 0], ["Sb", "3a", 0, 0, 0.2031], ["Se", "3a", 0, 0, 0.38], ["Se", "3a", 0, 0, 0.6077], ["Se", "3a", 0, 0, 0.8157]], "relaxed_in": "r²SCAN+rVV10", "starting_structure": "a calculated one, made by putting other elements into a structure from the Materials Project or the Crystallography Open Database and relaxing it with the learned potential PET-OMat"}, "ground_state": {"method": "r²SCAN+rVV10", "program": "our DFT code", "energy_above_hull_meV_per_atom": 41, "magnetic_order": "none"}, "notes_on_the_results": {"notes": ["The supercell has 50 atoms, and its images lie 10.4 Å apart. In that cell, at one mean-value k-point, away from Γ, VASP relaxed six starting distortions with PBEsol, in which none bound the hole, and then the likeliest of them with r²SCAN+rVV10. In r²SCAN+rVV10, at that k-point, the undistorted cell's highest filled orbital is 75% on Se and 20% on Sb, counting only what lies within spheres about the atoms.", "No self-trapped hole was found. From the likeliest starting structure it spread too far to count as localised in both functionals, even when the forces that it exerts on the atoms were artificially increased. So the trapping energy is given as 0. A large polaron, wider than the cell, isn't ruled out.", "The remaining notes are on the crystal's structure and ground state.", "Another structure of this formula, one from Alexandria in space group P2_1/m, lies 14 meV per atom below the crystal."]}, "run_times": {"this_property": ["Our DFT code, r²SCAN single point, 2 runs (5 atoms): 6 s (100 k-points) and 7 s (392 k-points) on 4 vCPUs (AMD EPYC).", "Our DFT code, r²SCAN single point with band energies, 4 runs (5 atoms, 100 k-points): from 7 s (bands at 60 k-points) to 9 s (bands at 19 k-points) on 4 vCPUs (AMD EPYC), summing to 31 s.", "Our DFT code, r²SCAN DFPT Γ-point phonons, permittivity and Born charges with their ground state (5 atoms, 242 k-points, further k-points of its own for the field's response): 38 s on 16 vCPUs (AMD EPYC)."]}}